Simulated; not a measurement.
{"formula": "Ca2Pt4Al3", "space_group": "Cmce", "property": "electric field gradients and quadrupole couplings", "method": {"name": "r²SCAN", "program": "dft", "known_error": "These runs use's own PAW data, which differ from the ground state's."}, "notes": ["The gradients are for atoms at rest. Vzz is the tensor's principal value of largest size. A coupling is the size of eQVzz/h, for the isotope's tabulated quadrupole moment Q (Stone, IAEA, INDC(NDS)-0833, 2021). A site's number counts its element's sites in the structure's order.", "Spin–orbit coupling is left out, which can move the gradients at and beside Pt. In our tests it moved some heavy elements' by next to nothing, and Bi's in Bi₂Se₃ by over half."], "caution": "Some of these results are doubtful; see the notes after them.", "values": {"sites": {"Ca": {"Vzz_1e21_V_per_m2": 0.92, "asymmetry": 0.44, "isotope": "43Ca", "quadrupole_coupling_size_MHz": 0.907, "highest_NQR_line_MHz": 0.191}, "Pt1": {"Vzz_1e21_V_per_m2": -19.0, "asymmetry": 0.82, "Vzz_axis": "at 40° to its shortest bond (to Al)"}, "Pt2": {"Vzz_1e21_V_per_m2": -13.3, "asymmetry": 0.81, "Vzz_axis": "at 34° to its shortest bond (to Al)"}, "Al1": {"Vzz_1e21_V_per_m2": 2.92, "asymmetry": 0.84, "isotope": "27Al", "quadrupole_coupling_size_MHz": 10.3, "highest_NQR_line_MHz": 2.81}, "Al2": {"Vzz_1e21_V_per_m2": 1.22, "asymmetry": 0.4, "isotope": "27Al", "quadrupole_coupling_size_MHz": 4.33, "highest_NQR_line_MHz": 1.26}}}, "structure": {"cell": {"a": 5.68, "b": 15.241, "c": 7.402}, "sites": [["Ca", "8f", 0, 0.1038, 0.4086], ["Pt", "8e", 0.25, 0.4359, 0.25], ["Pt", "8f", 0, 0.1825, 0.0248], ["Al", "4a", 0, 0, 0], ["Al", "8e", 0.25, 0.2702, 0.25]], "relaxed_in": "r²SCAN", "starting_structure": "a calculated one from the Open Quantum Materials Database"}, "ground_state": {"method": "r²SCAN", "program": "dft", "energy_above_hull_meV_per_atom": 9, "magnetic_order": "none"}, "notes_on_the_results": {"notes": ["By Löwdin's projections in the DFT code, Pt1's d orbitals hold 9.10 electrons, and dxy + dx²−y² − (dxz + dyz)/2 − dz² is +0.09, with z along the axis of Vzz; Pt2's d orbitals hold 9.10 electrons, and dxy + dx²−y² − (dxz + dyz)/2 − dz² is +0.10, with z along the axis of Vzz. These counts move charge from anions to cations, so they compare only between sites with like neighbours, and to about 0.03 electron. A positive imbalance makes Vzz more positive, but uneven p orbitals, which aren't counted, often outweigh it.", "The gradient at Pt1 and Pt2 is what is left of large parts that cancel.", "At Ca, Al1 and Al2, a coarser mesh of k-points may change the gradient by up to a quarter, or by 0.04 × 10²¹ V/m² where it is small.", "We haven't compared a gradient at Pt1 and Pt2 with measurement, so the known error doesn't cover it.", "Where the asymmetry is near 1, Vzz's sign and axis say little."]}, "run_times": {"this_property": ["r²SCAN single point with electric field gradients (18 atoms, 672 k-points): 3.3 min on 4 vCPUs (Intel Xeon).", "r²SCAN single point with electric field gradients on a coarser k-mesh as a check (18 atoms, 320 k-points): 1.9 min on 4 vCPUs (Intel Xeon).", "r²SCAN single point (18 atoms, 320 k-points): 21 s on 16 vCPUs (AMD EPYC).", "Together these used 26 vCPU-minutes."]}}